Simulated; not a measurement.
{"subject": "Diffusion of one B adatom on Cu(111)", "series": ["Adatoms on Cu(111), in which the adatom changes", "B adatoms on metals' close-packed faces, in which the substrate's metal changes"], "substrate": "The cell has Cu₆₄ and one adatom, in 10.07 × 10.07 Å at 60°, and is 21.7 Å high. It was cut from the fcc crystal (a = 3.561 Å in r²SCAN+rVV10), with close-packed rows along x, and its lowest 32 atoms are held. The clean slab was relaxed in each semilocal method, also from one random shake, which found nothing lower by over 0.02 eV. No other reconstruction was tried, whatever the real face does.", "method": {"r²SCAN+rVV10": "Plane-wave PAW in the DFT code, with a cutoff of 450 eV (the middle of a smooth one), 3 × 3 k-points centred on Γ, Gaussian smearing of 0.15 eV extrapolated to zero, and a dipole correction. Sites and saddles were run without spin, unless a test of each found a lower magnetic state. Each site and saddle is converged to 0.03 eV/Å on DFT's own forces, and each saddle's DFT curvature along its path is negative or nearly zero, unless a doubt says otherwise. Forces had an SCF tolerance of 1e-6 eV an atom, which is looser than the default. Each energy had the default, and the program's search for lower electronic states.", "PBEsol": "Converged in the same way at its own lattice constant (+0.1%), with a cutoff of 420 eV. Its points began at r²SCAN+rVV10's, and it had no search of its own for other sites or paths.", "RPBE": "Converged in the same way at its own lattice constant (+3.2%), with a cutoff of 420 eV. Its points began at r²SCAN+rVV10's, and it had no search of its own for other sites or paths.", "search": "The learned potential PET-MAD-S v1.6.0 and then PET-OMAD-S v1.0.0, corrected to this case's 11 r²SCAN+rVV10 points, proposed the structures. From 6 unlike places it found 3 sites and traced 3 paths between sites. Exchange with the surface's atoms isn't covered. Every energy here is DFT's, but which sites a saddle joins, and the stability of each point in other directions, rest on that corrected potential.", "left_out": "The energies have no zero-point or thermal part, and no spin–orbit coupling. The cell is neutral, and the surface has no defects but those named."}, "known_errors": ["Against 87 measured barriers on flat faces, mostly of metals, r²SCAN+rVV10's median error is 26% (0.08 eV), more often too high than too low, which misses our mark of 20%. Between cases that share an adatom or a substrate and differ by over 0.1 eV, it has the right order in 169 of 186 pairs, with a mean error of 47% of the mean difference. The measurements have errors too, and those of different laboratories sometimes differ severalfold. On the 67 that all three have, the median errors are 25% in r²SCAN+rVV10, 26% in PBEsol and 19% in RPBE.", "Against 26 measured adsorption energies of metal atoms, nearly all on metals, r²SCAN+rVV10's median error is 26% (0.53 eV; always guessing the measured median gives 15%), and it binds too strongly in 21. That misses our mark of 10%.", "A harder search from other starts, begun on another potential, was made for 24 random cases of this sort. It changed none of 31 barriers by over 0.03 eV, and 2 more had a value in only one of the searches. Rearranged structures are only met by chance, and it met one over 0.1 eV below the usual search's lowest in 1 of those cases. In one its lowest site was 1.6 eV (20%) higher.", "In 15 random cases on flat metals, two more layers with a finer k-mesh and more vacuum changed barriers by a mean of 0.01 eV (2% of their mean size) and at most 0.03 eV, and adsorption energies by a mean of 0.04 eV (1% or less of their mean size) and at most 0.14 eV. In 1 case the larger cell gave no barrier. In one more the two cells' lowest sites were unlike structures, 2.8 eV apart.", "In 11 random cases on flat metals, a wider cell changed barriers by a mean of 0.01 eV (3% of their mean size) and at most 0.07 eV, and adsorption energies by a mean of 0.04 eV (1% of their mean size) and at most 0.11 eV. In one more the two cells' lowest sites were unlike structures, 1.1 eV apart."], "meanings": "An adsorption energy is from the clean slab and the free atom, and is negative where the atom binds. A barrier for hopping is the highest saddle on the lowest route that was found from the adatom's lowest site to a copy of it, less that site's energy. A structure counts as rearranged, and not as a site, if an atom of the slab has left its place, or if the adatom lies over 2 Å below where it would touch the slab from above (by covalent radii).", "energies_eV": {"barrier for hopping, in the easiest direction": {"r²SCAN+rVV10": 0.053, "PBEsol": 0.065, "RPBE": 0.097}, "adsorption energy": {"r²SCAN+rVV10": -4.257, "PBEsol": -4.613, "RPBE": -3.822}}, "agreement_between_methods": ["The barrier for hopping spans 0.044 eV among these 3 methods, or 61% of their mean size.", "The adsorption energy spans 0.791 eV among these 3 methods, or 19% of their mean size.", "They agree on the sign of each energy that more than one of them gives."], "rates_per_second": {"about": "At 25, 100, 250 and 400 °C, for crossing one copy of that saddle from the site that its barrier counts from, by transition-state theory with no tunnelling or recrossing. Every method takes r²SCAN+rVV10's prefactors, which treat the adatom alone, on a held slab, as a quantum harmonic oscillator. The prefactors haven't been checked against measurements, and an error of 0.1 eV in a barrier changes a rate 49-fold at 25 °C and 5.6-fold at 400 °C.", "hopping, in the easiest direction": {"prefactor": "1.0e13, 9.6e12, 9.1e12, 8.9e12 (from vibrations of 7.3, 14.2 and 19.2 THz at the site, and 14.5 and 15.9 THz across the saddle)", "note": "The barrier is under 3 kT from 25 °C in r²SCAN+rVV10 and PBEsol, and from 250 °C in RPBE. The motion is then no longer by separate hops, and the rate is only a scale.", "r²SCAN+rVV10": "1.3e12, 1.8e12, 2.8e12, 3.6e12", "PBEsol": "8.1e11, 1.3e12, 2.2e12, 2.9e12", "RPBE": "2.3e11, 4.7e11, 1.1e12, 1.7e12", "fastest_over_slowest": "5.5, 3.9, 2.7, 2.1"}}, "routes_in_r²SCAN+rVV10": {"barrier for hopping, in the easiest direction": "Routes of this height span the whole plane. On the corrected potential one of them has 4 moves, of 0.7, 0.7, 0.8 and 0.8 Å, and advances by (2.5, 0.0) Å."}, "sites_and_saddles_in_r²SCAN+rVV10": {"lowest site": {"place": "a bridge", "nearest_neighbours_A": "2 Cu at 1.86, 1 Cu at 2.15, 1 Cu at 2.16", "height_over_the_clean_slab's_outermost_atom_A": 1.0, "most_displaced_atom_of_the_slab": "Cu, by 0.29 Å", "adatom's_Bader_charge_e": -0.08, "adatom's_Hirshfeld_moment_muB": 0.0, "change_in_the_work_function_eV": 0.03, "atoms_around_the_adatom_A": "B 0.00 0.00 0.00; Cu -0.80 1.33 -1.03; Cu 0.75 -1.35 -1.03; Cu 1.71 0.99 -0.84; Cu -1.72 -0.99 -0.86; Cu 0.59 0.34 -3.02; Cu 3.18 -1.13 -1.01; Cu 0.62 3.32 -1.01; Cu -3.22 1.10 -1.00; Cu -0.66 -3.34 -1.00; Cu -0.65 -1.83 -3.03; Cu -1.91 0.36 -3.03; Cu -1.95 3.34 -1.02; Cu 1.92 -3.36 -1.02; Cu 1.90 -1.84 -3.07; Cu -0.64 2.57 -3.07"}, "saddle of the hop": {"energy_over_the_lowest_site_eV": 0.053, "place": "0.3 Å from an hcp hollow (above an atom of the second layer)", "nearest_neighbours_A": "2 Cu at 1.88, 1 Cu at 1.99", "height_over_the_clean_slab's_outermost_atom_A": 1.11, "most_displaced_atom_of_the_slab": "Cu, by 0.19 Å", "adatom's_Bader_charge_e": -0.05, "adatom's_Hirshfeld_moment_muB": 0.0, "change_in_the_work_function_eV": 0.03, "adatom's_rough_share_of_the_motion_along_the_path": 0.56, "atoms_around_the_adatom_A": "B 0.00 0.00 0.00; Cu 0.31 -1.49 -1.11; Cu -1.13 1.01 -1.11; Cu 1.48 0.86 -1.01; Cu -2.19 -1.26 -1.04; Cu 0.23 0.14 -3.14; Cu 2.79 -1.33 -1.11; Cu 0.24 3.08 -1.11; Cu -1.02 -3.54 -1.12; Cu -3.57 0.88 -1.12; Cu -1.01 -2.04 -3.14; Cu -2.27 0.15 -3.14; Cu 1.53 -3.54 -1.12; Cu -2.30 3.10 -1.12; Cu 1.52 -2.04 -3.16; Cu -1.01 2.34 -3.16; Cu 2.74 0.14 -3.13; Cu 1.50 2.30 -3.13"}}, "clean_surface": {"work_function_eV": {"r²SCAN+rVV10": 4.93, "PBEsol": 4.93, "RPBE": 4.6}, "top_layer's_d_band_centre_from_the_Fermi_level_eV": {"r²SCAN+rVV10": {"Cu": -2.63}}}, "free_atom": {"moment_muB": {"r²SCAN+rVV10": 1.0, "PBEsol": 1.0, "RPBE": 1.0}}, "run_times": ["r²SCAN+rVV10 relaxation of a bulk metal in the DFT code (1 atoms): 8 s on 8 vCPUs (AMD EPYC).", "r²SCAN+rVV10 relaxation of a clean slab (64 atoms): 268 s on 16 vCPUs (AMD EPYC).", "search for sites and paths on the learned potential PET-MAD-S v1.6.0 (65 atoms): 73 s on 8 vCPUs (AMD EPYC).", "r²SCAN+rVV10 single points that steer the search in the DFT code, 2 runs (65 atoms): 45 to 172 s each on 16 vCPUs (AMD EPYC 9755, Intel Xeon).", "search for sites and paths on the learned potential PET-OMAD-S v1.0.0, corrected to the DFT points so far, 3 runs (65 atoms): 77 to 85 s each on 8 vCPUs (AMD EPYC).", "r²SCAN+rVV10 points that settle a minimum, and its search for lower states, in the DFT code (65 atoms): 463 s on 16 vCPUs (Intel Xeon).", "r²SCAN+rVV10 points that settle a saddle, and its search for lower states, in the DFT code, 2 runs (65 atoms): 470 to 498 s each on 16 vCPUs (AMD EPYC, Intel Xeon).", "r²SCAN+rVV10 single point of a clean slab, with the search for lower states, in the DFT code (64 atoms): 239 s on 16 vCPUs (AMD EPYC).", "r²SCAN+rVV10 states of a free atom in the DFT code (1 atoms): 117 s on 8 vCPUs (AMD EPYC).", "r²SCAN+rVV10 single points for the adatom's vibrations in the DFT code, 2 runs (65 atoms): 211 to 328 s each on 16 vCPUs (AMD EPYC, Intel Xeon).", "PBEsol relaxation of a bulk metal in the DFT code (1 atoms): 7 s on 8 vCPUs (AMD EPYC).", "PBEsol relaxation of a clean slab, 2 runs (64 atoms): 11 to 136 s each on 16 vCPUs (AMD EPYC).", "PBEsol single point of a clean slab, with the search for lower states, in the DFT code (64 atoms): 141 s on 16 vCPUs (AMD EPYC).", "PBEsol states of a free atom in the DFT code (1 atoms): 43 s on 8 vCPUs (AMD EPYC).", "PBEsol points that settle a minimum, and its search for lower states, in the DFT code (65 atoms): 204 s on 16 vCPUs (AMD EPYC).", "PBEsol points that settle a saddle, and its search for lower states, in the DFT code, 2 runs (65 atoms): 158 to 202 s each on 16 vCPUs (AMD EPYC).", "RPBE relaxation of a bulk metal in the DFT code (1 atoms): 6 s on 8 vCPUs (AMD EPYC).", "RPBE relaxation of a clean slab, 2 runs (64 atoms): 14 to 157 s each on 16 vCPUs (AMD EPYC).", "RPBE single point of a clean slab, with the search for lower states, in the DFT code (64 atoms): 157 s on 16 vCPUs (AMD EPYC).", "RPBE states of a free atom in the DFT code (1 atoms): 189 s on 8 vCPUs (Intel Xeon).", "RPBE points that settle a minimum, and its search for lower states, in the DFT code (65 atoms): 167 s on 16 vCPUs (AMD EPYC).", "RPBE points that settle a saddle, and its search for lower states, in the DFT code, 2 runs (65 atoms): 354 to 966 s each on 16 vCPUs (Intel Xeon)."]}